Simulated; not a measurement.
{"material": "amorphous Hf₇₄Al₁₇Sc₉ oxynitride with 17% N", "family": "amorphous high-κ oxides", "design": {"base": "Hf", "second": "Al", "second_percent": 17, "third": "Sc", "third_percent": 9, "fourth": null, "fourth_percent": 0, "nitrogen": 17}, "nominal_atomic_percent": {"Al": 6.24, "Hf": 27.17, "N": 10.76, "O": 52.52, "Sc": 3.3}, "method": "One cell of this glass, which learned potentials quenched from the melt and DFT then relaxed. One cell's values scatter about the glass's. Springs kept the hot anions from pairing. So fast a quench leaves more disorder than a real glass has, and the composition may really crystallise or unmix. VASP then calculated the cells in r²SCAN+rVV10 at one k-point, without spin. A cell counts as relaxed if no force is over 0.15 eV/Å. A learned potential proposes how the ions follow a strain or a field, and directions in which it slides are pinned. That can leave one cell's modulus a fifth too high. The moduli are Voigt's averages, an upper bound. Neighbours are counted within 1.32 times the cation's usual distance to its three nearest anions, and their means are over the cations. The mean bond length averages each kind of bond's median. The formation energy is from the elements' crystals and molecules, whose runs had their own cutoff and k-meshes, with no correction. The electrons' responses are plain r²SCAN's. The spectrum is of independent electrons on a finer mesh, with the empty bands raised by HSE06's shift. Tauc's line is fitted where α is 30,000 to 200,000 per cm, and no gap is given where it ends well below the cells' lowest transitions. The index is at 633 nm, from ε∞ in a finite field, with that spectrum's dispersion.", "check_against_measurements": {"summary": "Against measurements on dense films and bulk glasses of oxides and oxynitrides, this method's mean error, and its root-mean-square error in a change, were: density 1% low and 5% (45 cases); Young's modulus 18% low and 21% (29 cases); index 1% high and 3% (34 cases); dielectric constant κ 3% low and 37% (76 cases); Tauc gap 13% low and 23% (31 cases, and 1 with no value). Over amorphous materials of all sorts, they were 1% high and 2% for 50 bond lengths, and 1% high and 13% for 53 coordination numbers. No formation energy or thermal conductivity was compared.", "properties": {"density": {"bar": "met", "least_change_taken_as_resolved": "12%"}, "Young's modulus": {"bar": "missed, with an error in a change of 21% (23% among films), against a bar of 11% and 64% for predicting no change", "least_change_taken_as_resolved": "26%"}, "refractive index": {"bar": "missed, with an error in a change of 4.1% among films, against a bar of 3.5% and 19% for predicting no change", "least_change_taken_as_resolved": "7%"}, "dielectric constant κ": {"bar": "missed, with an error in a change of 37% (45% among films), against a bar of 15% and 90% for predicting no change", "least_change_taken_as_resolved": "57%"}, "Tauc gap": {"bar": "missed, with an error in a change of 23%, against a bar of 9% and 39% for predicting no change", "least_change_taken_as_resolved": "26%"}, "mean bond length": {"bar": "missed, with an error in a change of 2.7% among films, against a bar of 2% and 22% for predicting no change", "least_change_taken_as_resolved": "4%"}, "mean coordination number": {"bar": "missed, with an error in a change of 13% (15% among films), against a bar of 10% and 69% for predicting no change", "least_change_taken_as_resolved": "17%"}}}, "atoms_in_the_cell": {"Al": 6, "Hf": 28, "N": 11, "O": 53, "Sc": 3}, "density_g_per_cm3": 8.934, "youngs_modulus_gpa": 192.498, "mean_coordination": 6.216, "mean_bond_length_angstrom": 2.091, "formation_energy_ev_per_atom": -3.308, "static_dielectric_constant": 19.478, "refractive_index": 2.215, "tauc_gap_ev": 4.146, "bulk_modulus_gpa": 151.782, "shear_modulus_gpa": 74.691, "electronic_dielectric_constant": 4.718, "hse06_gap_between_levels_at_gamma_ev": 4.19, "failures": [], "structure_from_the_learned_potential": {"cubic_cell_side_angstrom": 10.554, "positions_angstrom": {"Al": [[1.052, 5.464, 9.617], [0.934, 6.057, 4.132], [4.364, 2.981, 2.731], [5.768, 2.152, 5.449], [1.279, 6.946, 6.661], [5.511, 9.015, 2.731]], "Hf": [[6.428, 4.989, 3.474], [8.141, 7.712, 3.046], [5.095, 7.812, 5.706], [7.998, 1.772, 2.63], [6.34, 3.875, 0.414], [1.065, 2.506, 4.296], [4.027, 2.064, 7.808], [10.335, 10.283, 3.817], [3.461, 8.856, 9.741], [8.773, 6.482, 9.217], [1.065, 2.79, 7.53], [2.275, 3.267, 0.966], [10.459, 9.646, 8.002], [2.934, 10.057, 6.276], [0.516, 7.746, 1.491], [7.513, 10.062, 5.098], [6.222, 7.115, 0.473], [1.122, 0.031, 0.219], [2.889, 10.409, 2.927], [9.156, 4.406, 5.415], [8.597, 1.637, 7.228], [6.084, 9.915, 8.203], [3.811, 5.35, 8.819], [3.346, 6.222, 1.503], [8.283, 9.861, 0.27], [3.87, 4.701, 5.549], [6.808, 4.271, 7.913], [9.791, 2.651, 10.235]], "N": [[4.992, 3.489, 4.357], [7.074, 5.455, 9.727], [7.518, 6.041, 1.99], [4.268, 8.925, 7.39], [10.2, 2.772, 6.098], [6.374, 8.577, 4.24], [2.553, 4.98, 10.508], [4.977, 0.869, 9.006], [3.113, 10.277, 0.701], [1.015, 9.663, 2.266], [10.038, 1.666, 3.362]], "O": [[10.043, 6.61, 2.995], [8.263, 3.826, 3.655], [8.093, 10.399, 8.79], [2.676, 1.932, 2.877], [2.16, 7.669, 0.306], [0.286, 3.744, 1.146], [4.879, 0.077, 2.606], [0.1, 4.123, 8.896], [3.091, 4.378, 2.549], [6.26, 3.126, 2.314], [1.837, 6.298, 8.219], [1.395, 1.961, 10.239], [7.751, 6.064, 4.761], [5.246, 3.34, 6.81], [9.167, 8.583, 4.705], [6.893, 8.738, 1.632], [4.945, 6.145, 4.443], [4.406, 6.904, 9.939], [6.878, 1.336, 4.302], [6.79, 0.735, 6.682], [2.316, 6.209, 5.386], [8.355, 5.536, 7.324], [6.919, 8.471, 6.714], [2.801, 3.711, 8.142], [4.338, 1.073, 5.976], [5.166, 3.835, 9.23], [1.254, 8.745, 6.597], [7.615, 3.252, 6.237], [10.303, 6.276, 10.539], [1.59, 0.386, 4.688], [5.536, 9.161, 10.081], [9.664, 0.896, 0.665], [9.255, 8.549, 1.594], [1.788, 9.754, 8.948], [7.07, 0.871, 0.948], [0.272, 4.393, 3.909], [3.644, 9.103, 4.591], [8.344, 10.317, 3.201], [9.362, 10.515, 6.258], [7.775, 7.984, 9.904], [4.794, 5.901, 7.058], [10.236, 9.277, 10.025], [9.673, 7.788, 7.838], [10.254, 1.367, 8.456], [2.209, 1.148, 7.393], [8.342, 3.364, 0.944], [4.313, 2.582, 0.918], [2.286, 3.379, 5.718], [1.872, 6.77, 2.763], [4.591, 7.777, 1.888], [10.424, 6.211, 5.728], [7.977, 2.879, 8.852], [5.227, 5.29, 1.356]], "Sc": [[8.587, 7.32, 6.162], [9.39, 4.775, 2.181], [5.028, 0.641, 0.511]]}}, "structure_relaxed_by_dft": {"cubic_cell_side_angstrom": 10.538, "positions_angstrom": {"Al": [[1.054, 5.468, 9.629], [0.927, 6.05, 4.145], [4.37, 2.935, 2.724], [5.783, 2.143, 5.455], [1.244, 6.963, 6.672], [5.519, 9.017, 2.699]], "Hf": [[6.408, 4.97, 3.448], [8.135, 7.728, 3.043], [5.053, 7.794, 5.67], [7.995, 1.765, 2.62], [6.292, 3.788, 0.39], [1.063, 2.511, 4.266], [4.051, 2.097, 7.82], [10.319, 10.256, 3.863], [3.442, 8.807, 9.73], [8.769, 6.446, 9.2], [1.071, 2.806, 7.519], [2.261, 3.251, 0.982], [10.399, 9.642, 7.998], [2.918, 10.064, 6.314], [0.529, 7.729, 1.513], [7.489, 10.05, 5.088], [6.24, 7.077, 0.477], [1.121, 0.037, 0.206], [2.886, 10.368, 2.944], [9.132, 4.409, 5.395], [8.59, 1.658, 7.2], [6.091, 9.891, 8.188], [3.787, 5.383, 8.79], [3.362, 6.193, 1.518], [8.28, 9.83, 0.268], [3.865, 4.677, 5.55], [6.791, 4.273, 7.9], [9.761, 2.645, 10.216]], "N": [[4.984, 3.462, 4.352], [7.083, 5.407, 9.733], [7.511, 6.057, 1.996], [4.252, 8.909, 7.41], [10.179, 2.772, 6.084], [6.355, 8.558, 4.218], [2.561, 4.956, 10.502], [5.11, 0.957, 8.99], [3.108, 10.235, 0.696], [1.015, 9.647, 2.274], [10.006, 1.646, 3.38]], "O": [[10.025, 6.623, 3.021], [8.247, 3.835, 3.628], [8.126, 10.335, 8.742], [2.669, 1.912, 2.837], [2.158, 7.62, 0.316], [0.28, 3.727, 1.148], [4.871, 0.09, 2.603], [0.093, 4.14, 8.887], [3.099, 4.353, 2.554], [6.246, 3.1, 2.314], [1.826, 6.332, 8.236], [1.4, 1.969, 10.202], [7.716, 6.048, 4.768], [5.239, 3.357, 6.779], [9.133, 8.568, 4.718], [6.888, 8.744, 1.603], [4.916, 6.111, 4.421], [4.422, 6.879, 9.952], [6.884, 1.34, 4.294], [6.78, 0.754, 6.66], [2.305, 6.216, 5.407], [8.329, 5.528, 7.321], [6.894, 8.485, 6.68], [2.803, 3.761, 8.069], [4.339, 1.077, 5.998], [5.125, 3.855, 9.184], [1.224, 8.759, 6.569], [7.593, 3.257, 6.216], [10.28, 6.254, 0.023], [1.6, 0.402, 4.675], [5.509, 9.183, 10.046], [9.652, 0.897, 0.67], [9.248, 8.524, 1.573], [1.773, 9.715, 8.934], [7.066, 0.879, 0.923], [0.265, 4.391, 3.894], [3.627, 9.088, 4.62], [8.331, 10.279, 3.192], [9.354, 10.516, 6.225], [7.759, 7.953, 9.871], [4.814, 5.907, 7.046], [10.22, 9.269, 10.014], [9.668, 7.763, 7.822], [10.242, 1.371, 8.44], [2.228, 1.166, 7.424], [8.319, 3.362, 0.943], [4.325, 2.577, 0.889], [2.264, 3.374, 5.693], [1.874, 6.736, 2.775], [4.601, 7.765, 1.885], [10.396, 6.202, 5.728], [7.965, 2.861, 8.837], [5.239, 5.248, 1.356]], "Sc": [[8.54, 7.301, 6.165], [9.368, 4.796, 2.153], [5.028, 0.615, 0.484]]}}, "run_times": ["melt and quench on the learned potential PET-MAD-S 1.6 (with VASP's single points, to correct its pressure), 6 runs (98 to 103 atoms): 7,075 to 11,044 s each on 4 vCPUs (AMD EPYC).", "r²SCAN+rVV10 relaxation in VASP, 6 runs (98 to 103 atoms): 369 to 1,730 s each on 16 vCPUs (AMD EPYC, Intel Xeon).", "r²SCAN response to a field in VASP, 4 runs (101 to 103 atoms): 1,512 to 2,001 s each on 16 vCPUs (AMD EPYC).", "r²SCAN+rVV10 force constants in VASP, 4 runs (101 to 103 atoms): 668 to 852 s each on 16 vCPUs (AMD EPYC).", "r²SCAN+rVV10 elastic constants in VASP, 6 runs (98 to 103 atoms): 1,024 to 1,846 s each on 16 vCPUs (AMD EPYC).", "HSE06 levels in VASP, 4 runs (101 to 103 atoms): 234 to 420 s each on 16 vCPUs (AMD EPYC).", "r²SCAN optical spectrum in VASP, 4 runs (101 to 103 atoms): 751 to 1,111 s each on 16 vCPUs (AMD EPYC)."]}